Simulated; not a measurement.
{"formula": "BaSnS3", "space_group": "Pnma", "property": "point defect", "of": {"defect": "F on S's site", "site": ["S", "4c", 0.21, 0.25, 0.7903]}, "method": {"name": "HSE06 supercell at one k-point, with the atoms held where r²SCAN+rVV10 left them after a search in PBEsol, and corrected for its size", "program": "VASP 6.6.1, with our DFT code for the band gap and the permittivities, and pydefect 0.10.1 for the correction"}, "notes": ["VASP then ran HSE06 on four of the defect's structures and on the perfect cell, with the atoms held. Those are the states that were stable in r²SCAN or might become so, and the hybrid hasn't tested any other charge. The valence-band top is the perfect cell's highest level, moved by r²SCAN's step from its k-point to the true top, and the gap of 1.7 eV is HSE06's by our DFT code. These values leave out spin–orbit coupling, which hardly changes the ground state's gap.", "Only the nearest neighbours are listed, so longer bonds may be left out.", "The remaining notes are on the crystal's structure and ground state.", "The gap in r²SCAN+rVV10 is typically 20 to 30% too narrow, by our tests."], "caution": "Some of these results are doubtful; see the notes after them.", "structure": {"cell": {"a": 8.533, "b": 3.933, "c": 14.56}, "sites": [["Ba", "4c", 0.0775, 0.25, 0.174], ["Sn", "4c", 0.3322, 0.25, 0.9427], ["S", "4c", 0.21, 0.25, 0.7903], ["S", "4c", 0.3387, 0.25, 0.5025], ["S", "4c", 0.4719, 0.25, 0.1011]], "relaxed_in": "r²SCAN+rVV10", "starting_structure": "a calculated one from the Materials Project"}, "values": {"host_band_gap_eV": 1.69, "stable_charges": [1, -1], "further_charges_may_be_stable": true, "transition_levels": [{"charges": "+1/-1", "above_valence_band_eV": 1.56, "below_conduction_band_eV": 0.13}]}, "ground_state": {"method": "r²SCAN+rVV10", "program": "our DFT code", "energy_above_hull_meV_per_atom": 0, "magnetic_order": "none"}, "notes_on_the_results": {"notes": ["Charges from +1 to −1 were calculated, in a supercell of 80 atoms whose images lie 11.6 Å apart. There, at one mean-value k-point, away from Γ, VASP relaxed twelve defect structures with PBEsol, and then, with r²SCAN+rVV10, the best at each charge that the defect held. A relaxation stops, often at its first step in the second functional, once it is predicted to gain under 4 meV more in the first or 8 meV in the second, and that gain is counted. One that runs out of steps may have up to 50 meV left. The size correction (after Kumagai and Oba) uses a static permittivity of 12 to 20 by axis. Of three sites it is on the one that is lowest at a charge of +1, by 0.04 and 0.25 eV in PBEsol. Its other charges were started only there, and on another site its levels may differ.", "As the Fermi level rises through the gap, the defect's charge goes from +1 to −1. (+1/−1) lies 1.56 eV above the valence-band top and 0.13 eV below the conduction-band bottom. It takes more than one electron at once, but there the charge 0 lies 0.09 eV higher by a hydrogen-like estimate, so near that a negative U isn't shown.", "Counting from the valence-band top, the study from r²SCAN+rVV10's energies, in the same gap, has (+1/0) at 1.47 eV; (0/−1) at 1.61 eV. That study's energy at a charge of 0 isn't plain r²SCAN's, whose self-interaction tends to spread a carrier. The trapped electron's energy is taken from its orbital, as calculated in the same structure without that carrier. Not all of that study's levels are settled.", "At a charge of +1, it has 1 Sn at 2.15 Å and 2 Ba at 3.09 Å, where S had 1 Sn at 2.45 Å and 4 Ba at 3.18 Å (of which 2 Ba are now 3.43 Å away), and lies 0.4 Å off the site. At a charge of −1, it has 4 Ba at 2.77 to 3.21 Å, 1 Sn at 2.81 Å and 2 S at 3.36 Å, where S had 1 Sn at 2.45 Å and 4 Ba at 3.18 Å, and lies 0.5 Å off the site.", "A charge of 0 came out stable in r²SCAN, and here its energy is only an estimate, so the level that skips it may be false."], "on_the_method": {"known_error": "Twenty donors' levels were 0.13 eV from measured ones on average, but the eight deeper than 0.1 eV were 0.3 off and the worst 1.2."}}, "run_times": {"this_property": ["Our DFT code, r²SCAN single point, 2 runs (20 atoms): 16 s (20 k-points) and 21 s (84 k-points) on 4 vCPUs (AMD EPYC).", "Our DFT code, r²SCAN single point with band energies, 2 runs (20 atoms, 20 k-points): 7 s (bands at 25 k-points) and 12 s (bands at 46 k-points) on 16 vCPUs (AMD EPYC).", "Our DFT code, r²SCAN single point with band energies (20 atoms, 20 k-points, bands at 7 k-points): 9 s on 4 vCPUs (AMD EPYC).", "Our DFT code, HSE06 single point with band energies (20 atoms, 32 k-points, bands at 4 k-points): 2.7 min on 32 vCPUs (AMD EPYC).", "Our DFT code, r²SCAN single point with band energies (20 atoms, 42 k-points, bands at 4 k-points): 19 s on 4 vCPUs (AMD EPYC).", "Our DFT code, r²SCAN DFPT Γ-point phonons, permittivity and Born charges with their ground state (20 atoms, 48 k-points, further k-points of its own for the field's response): 87 s on 16 vCPUs (AMD EPYC).", "pydefect, finite-size charge corrections, 16 runs: 2 to 4 s each on 4 vCPUs, summing to 39 s.", "Its runs, timed or not, include those on the perfect crystal, and the semilocal search for the defect's structures."]}}